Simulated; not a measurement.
{"subject": "Diffusion of one Mg adatom on fcc Co(100)", "series": ["Adatoms on fcc Co(100), in which the adatom changes", "Mg adatoms on metals' fcc (100) faces, in which the substrate's metal changes"], "substrate": "The cell has Co₈₀ and one adatom, in 10.06 × 10.06 Å at 90°, and is 22.8 Å high. It was cut from the fcc crystal (a = 3.557 Å in RPBE), with close-packed rows along x, and its lowest 32 atoms are held. In RPBE the slab's moments of over 0.3 μB are all parallel. The clean slab was relaxed in each semilocal method, also from one random shake, which found nothing lower by over 0.02 eV. No other reconstruction was tried, whatever the real face does.", "method": {"RPBE": "Plane-wave PAW in the DFT code, with a cutoff of 420 eV (the middle of a smooth one), 3 × 3 k-points centred on Γ, Gaussian smearing of 0.15 eV extrapolated to zero, and a dipole correction. Spin is collinear, with a free moment. Each site and saddle is converged to 0.03 eV/Å on DFT's own forces, and each saddle's DFT curvature along its path is negative or nearly zero, unless a doubt says otherwise. Forces had an SCF tolerance of 1e-6 eV an atom, which is looser than the default. Each energy had the default, and the program's search for lower electronic states. In a magnetic slab that search keeps the order of the slab's moments.", "r²SCAN+rVV10": "Converged in the same way at its own lattice constant (-1.5%), with a cutoff of 510 eV. Its points began at RPBE's, and it had no search of its own for other sites or paths.", "search": "The learned potential PET-OMat-S v1.0.0, corrected to this case's 17 RPBE points, proposed the structures. From 5 unlike places it found 1 site and traced 1 path between sites, and 3 exchanges with one surface atom, of which DFT followed the lowest if it came within about 0.6 eV of the hops. Every energy here is DFT's, but which sites a saddle joins, and the stability of each point in other directions, rest on that corrected potential. An exchange that DFT didn't follow can still end far below the adatom's lowest site.", "left_out": "The energies have no zero-point or thermal part, and no spin–orbit coupling. The cell is neutral, and the surface has no defects but those named."}, "known_errors": ["Against 87 measured barriers on flat faces, mostly of metals, r²SCAN+rVV10's median error is 26% (0.08 eV), more often too high than too low, which misses our mark of 20%. Between cases that share an adatom or a substrate and differ by over 0.1 eV, it has the right order in 169 of 186 pairs, with a mean error of 47% of the mean difference. The measurements have errors too, and those of different laboratories sometimes differ severalfold. On the 67 that all three have, the median errors are 25% in r²SCAN+rVV10, 26% in PBEsol and 19% in RPBE.", "Against 26 measured adsorption energies of metal atoms, nearly all on metals, r²SCAN+rVV10's median error is 26% (0.53 eV; always guessing the measured median gives 15%), and it binds too strongly in 21. That misses our mark of 10%.", "A harder search from other starts, begun on another potential, was made for 24 random cases of this sort. It changed none of 31 barriers by over 0.03 eV, and 2 more had a value in only one of the searches. Rearranged structures are only met by chance, and it met one over 0.1 eV below the usual search's lowest in 1 of those cases. In one its lowest site was 1.6 eV (20%) higher.", "In 15 random cases on flat metals, two more layers with a finer k-mesh and more vacuum changed barriers by a mean of 0.01 eV (2% of their mean size) and at most 0.03 eV, and adsorption energies by a mean of 0.04 eV (1% or less of their mean size) and at most 0.14 eV. In 1 case the larger cell gave no barrier. In one more the two cells' lowest sites were unlike structures, 2.8 eV apart.", "In 11 random cases on flat metals, a wider cell changed barriers by a mean of 0.01 eV (3% of their mean size) and at most 0.07 eV, and adsorption energies by a mean of 0.04 eV (1% of their mean size) and at most 0.11 eV. In one more the two cells' lowest sites were unlike structures, 1.1 eV apart."], "meanings": "An adsorption energy is from the clean slab and the free atom, and is negative where the atom binds. A barrier for hopping is the highest saddle on the lowest route that was found from the adatom's lowest site to a copy of it, less that site's energy. A structure counts as rearranged, and not as a site, if an atom of the slab has left its place, or if the adatom lies over 2 Å below where it would touch the slab from above (by covalent radii).", "energies_eV": {"barrier for hopping, in the easiest direction": {"RPBE": 0.219, "r²SCAN+rVV10": 0.263}, "adsorption energy": {"RPBE": -1.563, "r²SCAN+rVV10": -2.016}}, "rates_per_second": {"about": "At 25, 100, 250 and 400 °C, for crossing one copy of that saddle from the site that its barrier counts from, by transition-state theory with no tunnelling or recrossing. Every method takes RPBE's prefactors, which treat the adatom alone, on a held slab, as a quantum harmonic oscillator. The prefactors haven't been checked against measurements, and an error of 0.1 eV in a barrier changes a rate 49-fold at 25 °C and 5.6-fold at 400 °C.", "hopping, in the easiest direction": {"prefactor": "3.9e12, 3.9e12, 3.9e12, 3.9e12 (from vibrations of 3.6, 3.6 and 6.6 THz at the site, and 3.3 and 6.5 THz across the saddle)", "RPBE": "7.8e8, 4.3e9, 3.0e10, 8.9e10", "r²SCAN+rVV10": "1.4e8, 1.1e9, 1.1e10, 4.2e10"}}, "routes_in_RPBE": {"barrier for hopping, in the easiest direction": "Routes of this height span the whole plane. On the corrected potential one of them has 1 move, of 2.5 Å, and advances by (0.0, 2.5) Å."}, "sites_and_saddles_in_RPBE": {"lowest site": {"place": "a fourfold hollow", "nearest_neighbours_A": "4 Co at 2.67", "height_over_the_clean_slab's_outermost_atom_A": 1.98, "most_displaced_atom_of_the_slab": "Co, by 0.02 Å", "adatom's_Bader_charge_e": 1.05, "adatom's_Hirshfeld_moment_muB_along_the_top_layer's": -0.11, "change_in_the_work_function_eV": -0.58, "atoms_around_the_adatom_A": "Mg 0.00 0.00 0.00; Co -1.26 -1.26 -1.99; Co 1.27 -1.26 -1.98; Co -1.26 1.27 -1.98; Co 1.27 1.27 -1.98; Co 0.00 0.00 -3.71"}, "saddle of the hop": {"energy_over_the_lowest_site_eV": 0.219, "place": "a bridge", "nearest_neighbours_A": "2 Co at 2.54", "height_over_the_clean_slab's_outermost_atom_A": 2.13, "most_displaced_atom_of_the_slab": "Co, by 0.07 Å", "adatom's_Bader_charge_e": 0.92, "adatom's_Hirshfeld_moment_muB_along_the_top_layer's": 0.01, "change_in_the_work_function_eV": -0.6, "adatom's_rough_share_of_the_motion_along_the_path": 0.99, "atoms_around_the_adatom_A": "Mg 0.00 0.00 0.00; Co -1.29 0.00 -2.19; Co 1.29 0.00 -2.19; Co -1.25 2.47 -2.11; Co 1.25 2.47 -2.11; Co -1.25 -2.48 -2.11; Co 1.25 -2.48 -2.11; Co 0.00 1.27 -3.88; Co 0.00 -1.27 -3.88"}}, "clean_surface": {"work_function_eV": {"RPBE": 4.36, "r²SCAN+rVV10": 4.43}, "top_layer's_d_band_centre_from_the_Fermi_level_eV": {"RPBE": {"Co": -1.45}}, "largest_Hirshfeld_moment_of_an_atom_muB": {"RPBE": 1.9, "r²SCAN+rVV10": 1.97}}, "free_atom": {"moment_muB": {"RPBE": 0.0, "r²SCAN+rVV10": 0.0}}, "run_times": ["r²SCAN+rVV10 relaxation of a bulk metal in the DFT code (1 atoms): 13 s on 8 vCPUs (AMD EPYC).", "r²SCAN+rVV10 relaxation of a clean slab (80 atoms): 447 s on 16 vCPUs (AMD EPYC).", "RPBE relaxation of a bulk metal in the DFT code (1 atoms): 6 s on 8 vCPUs (AMD EPYC).", "RPBE relaxation of a clean slab, 2 runs (80 atoms): 51 to 376 s each on 16 vCPUs (AMD EPYC, Intel Xeon).", "search for sites and paths on the learned potential PET-OMat-S v1.0.0 (81 atoms): 126 s on 8 vCPUs (Intel Xeon).", "RPBE single points that steer the search in the DFT code, 2 runs (81 atoms): 14 to 24 s each on one H100.", "search for sites and paths on the learned potential PET-OMat-S v1.0.0, corrected to the DFT points so far, 2 runs (81 atoms): 130 to 249 s each on 8 vCPUs (AMD EPYC, Intel Xeon).", "RPBE points that settle a minimum, and its search for lower states, in the DFT code (81 atoms): 68 s on one H100.", "RPBE points that settle a saddle, and its search for lower states, in the DFT code (81 atoms): 38 s on one H100.", "RPBE single point of a clean slab, with the search for lower states, in the DFT code (80 atoms): 361 s on 16 vCPUs (AMD EPYC).", "RPBE states of a free atom in the DFT code (1 atoms): 7 s on 8 vCPUs (AMD EPYC).", "RPBE single points for the adatom's vibrations in the DFT code, 2 runs (81 atoms): 36 to 41 s each on one H100.", "r²SCAN+rVV10 single point of a clean slab, with the search for lower states, in the DFT code (80 atoms): 563 s on 16 vCPUs (Intel Xeon).", "r²SCAN+rVV10 states of a free atom in the DFT code (1 atoms): 47 s on 8 vCPUs (AMD EPYC).", "r²SCAN+rVV10 points that settle a minimum, and its search for lower states, in the DFT code (81 atoms): 86 s on one H100.", "r²SCAN+rVV10 points that settle a saddle, and its search for lower states, in the DFT code (81 atoms): 54 s on one H100."]}